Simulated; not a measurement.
{"title": "On α-AlF₃(01-12) with one added AlF₃ unit, B(CH₃)₃ hands one CH₃ to one Al atom, and leaves with one of the surface's halogen atoms", "sort": "barrier of a ligand exchange", "process": "A model of a step in thermal atomic layer etching. Materials and reagents are varied systematically, so this pair needn't be a known or workable etch.", "equation": "F* + B(CH₃)₃ → CH₃* + BF(CH₃)₂", "notation": "A star marks what is bound to the surface. Each gas is the one written molecule, though some would condense or form dimers, as those of Al and Ga do strongly.", "surface": "α-AlF₃(01-12) with one added AlF₃ unit. The reacting atom is the added Al. It starts with 5 F as neighbours, of which 1 F is terminal. Only paths that hand the ligand to that atom were searched.", "series": [{"series": "On fluorides and fluorinated surfaces, B(CH₃)₃ hands one CH₃ to a metal atom, and leaves with one of the surface's halogen atoms", "what_changes": "the surface", "here": "α-AlF₃(01-12) with one added AlF₃ unit"}, {"series": "On surfaces of AlF₃, B(CH₃)₃ hands one CH₃ to a metal atom, and leaves with one of the surface's halogen atoms", "what_changes": "the face or the site", "here": "α-AlF₃(01-12) with one added AlF₃ unit"}, {"series": "On α-AlF₃(01-12) with one added AlF₃ unit, a reagent hands one CH₃ to one Al atom, and leaves with one of the surface's halogen atoms", "what_changes": "the reagent", "here": "B(CH₃)₃"}, {"series": "On α-AlF₃(01-12) with one added AlF₃ unit, M(CH₃)₃ hands one CH₃ to one Al atom, and leaves with one of the surface's halogen atoms", "what_changes": "the central atom M", "here": "B"}, {"series": "On α-AlF₃(01-12) with one added AlF₃ unit, BL₃ hands one L to one Al atom, and leaves with one of the surface's halogen atoms", "what_changes": "the ligand L", "here": "CH₃"}], "method": {"slab": "The slab was cut from the crystal, at r²SCAN+rVV10's lattice, as a stoichiometric and nonpolar one whose ending the learned potential PET-MAD chose. Both its sides were relaxed in r²SCAN+rVV10 before its lowest atoms were held. One formula unit was then put on top, in the lowest place that the potential found, as a model of a rough surface. For this record DFT relaxed all but the 56 held atoms of the slab's 196 (Al₄₉F₁₄₇), in a periodic cell of 13.87 by 13.87 Å at 88° (1.92 nm²) that is 30 Å high.", "dft": "Plane-wave PAW DFT, with a cutoff of 570 eV (around which the plane waves fade out), the Γ point alone, Gaussian smearing of 0.02 eV and a dipole correction. Each gas is one molecule in a box, at the same cutoff. Structures were converged on r²SCAN+rVV10's own forces, to 0.03 eV/Å unless a doubt says otherwise, by our optimiser, in which a learned potential only chooses the next point. Each energy is then a single point with a search for lower electronic states, magnetic ones included. The values in HSE06-D3(BJ), rev-vdW-DF2, RPBE and ωB97M-V are such single points on r²SCAN+rVV10's structures, and not those methods' own minima or saddles. RPBE has no dispersion term, so can put a state that dispersion binds, as it does a large adsorbed molecule, far too high.", "search": "Paths were searched with the potential PET-MAD (PET-MAD-S 1.6, learned from r²SCAN without spin), with D3(BJ) added. From 45 choices of reacting atoms it relaxed 269 poses with the bonds half made, tried to climb from 35 of them to saddles, and drove the bonds from 20 other starts, and found 41 paths, repeats included. The choices were of these sorts: B goes to a terminal F of the same Al atom; B goes to a bridging F of the same Al atom; B goes to a bridging F that isn't bonded to that Al atom. 7 of the lowest paths were then tried in DFT. The record gives one that runs downhill from the gas if there is one, and otherwise the lowest, preferring those without side reactions. Each saddle has a negative curvature in DFT, and was followed down on both sides. A lower path, or another reaction altogether, may exist. Where a path's products lie above its saddle, it was ranked mostly by their energy in the potential. The chosen path began with the reagent's centre already on the anion, so DFT also sought the way there, by drawing that bond apart. The potential also searched for deeper bound states, from about 30 starts in which the ligand had already passed. In r²SCAN+rVV10, none had a rise to the products over 0.1 eV above the path's largest.", "zero_point_terms": "They are harmonic, from the vibrations of 20 atoms at and around the reacting bonds, with all the others held.", "warnings": "The optimiser's points go through the program's interface for dynamics, which can warn of a trajectory's energy whenever the search jumps to an unrelated structure. A real change of electronic state at a given structure shows against its single point, and is then listed as a doubt."}, "known_errors": ["This sort missed our check against the temperatures at which chlorosilanes begin to exchange Cl for F on fluoride powders, which tests only an order. Over 14 cases, the path's highest point over the free reagent in r²SCAN+rVV10 put 16 of 22 like pairs (73%) in the measured order, where the mark was 75% and chance gives 50%. No other reagent or sort of surface was tested. Si(CH₃)₄, which doesn't react, lay above SiCl₄ on 5 of the 5 fluorides that have both values, where the mark was 5 of 6. No single step's measured barrier was found.", "A search with twice the effort and another seed led DFT to a highest saddle or a product over 0.1 eV lower in 8 of 28 repeated cases (by up to 1.19 eV), and to another sort of outcome in 3. On bare oxides alone, it found a lower one in 4 of 7. A finer k-mesh changed 14 cases' energies by 0.003 eV on average (0.4% of their mean size), and by at most 0.01.", "Molecules and crystals passed our check of the changes between like cases, against measured or tabulated enthalpies, which include the vibrations that these energies lack. r²SCAN+rVV10's mean errors, with their shares of the enthalpies' mean size, were 0.17 eV (5%) for 19 sublimations of halides, 0.10 eV (9%) for 13 gaseous dimers and adducts, 0.31 eV (33%) for 9 gas reactions that each exchange two to four F for Cl (half of it from InF₃ alone) and 0.33 eV (35%) for 4 reactions that form gaseous acetylacetonates. In the first two groups its values mostly lie above the enthalpies. On r²SCAN+rVV10's structures the four shares were 4, 8, 50 and 52% in HSE06-D3(BJ); 11, 10, 39 and 46% in rev-vdW-DF2; 43, 42, 41 and 53% in RPBE; 4, 5, 35 and 24% in ωB97M-V.", "Energies are electronic ones, extrapolated to no smearing, with no zero-point, thermal or entropy terms and no spin–orbit coupling. They hold for this slab and coverage, and the slab's size wasn't varied for this case."], "doubts": ["Some of these results are doubtful; see the notes after them."], "reacting_bonds": {"site_and_mechanism": "B goes to a bridging F of the same Al atom", "bonds_to_form": ["C202–Al193", "B197–F194"], "bonds_to_break": ["B197–C202"], "bonds_free_to_break_or_stay": ["F194–Al193"]}, "outcome": "One saddle was found on the path.", "values": [{"quantity": "barrier, for a later part of the step"}, {"quantity": "saddle's energy from the gas, for a later part of the step"}, {"quantity": "reverse barrier, for a part of the step", "definition": "The energy of the saddle less that of the path's end.", "eV": {"r²SCAN+rVV10": 0.72, "HSE06-D3(BJ)": 0.7, "rev-vdW-DF2": 0.68, "RPBE": 0.54, "ωB97M-V": 0.77}, "agreement": "The slab's 4 methods with dispersion span 0.09 eV, or 12% of r²SCAN+rVV10's value.", "zero_point_term_to_add_eV": {"r²SCAN+rVV10": 0.01}}, {"quantity": "largest rise, for a later part of the step"}, {"quantity": "adsorption energy", "definition": "The energy of the adsorbed complex less that of the reactants apart. It's negative where the gas binds, before it reacts. Only places near the reacting sites were searched.", "eV": {"r²SCAN+rVV10": -0.73, "HSE06-D3(BJ)": -0.62, "rev-vdW-DF2": -0.54, "RPBE": 0.27, "ωB97M-V": -0.7}, "agreement": "The slab's 4 methods with dispersion agree on the sign, and span 0.19 eV, or 26% of r²SCAN+rVV10's value. RPBE, without dispersion, has the opposite sign to r²SCAN+rVV10.", "zero_point_term_to_add_eV": {"r²SCAN+rVV10": 0.08}}, {"quantity": "reaction energy", "definition": "The energy of the products apart less that of the reactants apart. It's negative where the step releases energy. The surface after was relaxed from this path's end, and may not be in its lowest form.", "eV": {"r²SCAN+rVV10": 0.64, "HSE06-D3(BJ)": 0.5, "rev-vdW-DF2": 0.4, "RPBE": 0.14, "ωB97M-V": 0.54}, "agreement": "The slab's 4 methods with dispersion agree on the sign, and span 0.24 eV, or 38% of r²SCAN+rVV10's value. RPBE, without dispersion, has the same sign as r²SCAN+rVV10.", "zero_point_term_to_add_eV": {"r²SCAN+rVV10": -0.02}}, {"quantity": "reaction energy before anything leaves", "definition": "The energy of the path's end less that of the reactants apart.", "eV": {"r²SCAN+rVV10": -0.04, "HSE06-D3(BJ)": -0.06, "rev-vdW-DF2": -0.09, "RPBE": 0.39, "ωB97M-V": -0.1}, "agreement": "The slab's 4 methods with dispersion agree on the sign, and span 0.06 eV. RPBE, without dispersion, has the opposite sign to r²SCAN+rVV10.", "zero_point_term_to_add_eV": {"r²SCAN+rVV10": 0.04}}, {"quantity": "desorption energy of what leaves", "definition": "The energy of the products apart less that of the path's end. It includes the surface's relaxation afterwards, and no barrier to it was searched for.", "eV": {"r²SCAN+rVV10": 0.68, "HSE06-D3(BJ)": 0.56, "rev-vdW-DF2": 0.49, "RPBE": -0.25, "ωB97M-V": 0.64}, "agreement": "The slab's 4 methods with dispersion agree on the sign, and span 0.19 eV, or 28% of r²SCAN+rVV10's value. RPBE, without dispersion, has the opposite sign to r²SCAN+rVV10.", "zero_point_term_to_add_eV": {"r²SCAN+rVV10": -0.05}}, {"quantity": "reaction energy once the surface has settled", "definition": "The same equation's energy, with the surface after in the lowest form that a separate search found for the ligand on that atom. It was relaxed by DFT, at a cutoff of 570 eV throughout, and no path to it was calculated. This record's doubts don't cover that form.", "eV": {"r²SCAN+rVV10": 0.22, "rev-vdW-DF2": 0.15, "RPBE": 0.14, "HSE06-D3(BJ)": 0.16, "ωB97M-V": 0.17}, "agreement": "The slab's 4 methods with dispersion agree on the sign, and span 0.07 eV, or 32% of r²SCAN+rVV10's value. RPBE, without dispersion, has the same sign as r²SCAN+rVV10."}], "rate_constants": {"about": "log₁₀ of rates in s⁻¹ over one saddle at one site, by harmonic transition-state theory. Each takes its method's energies, and r²SCAN+rVV10's quantum vibrations of the atoms that the zero-point terms cover, with those under 50 cm⁻¹ raised to that. The spread is that of the methods with dispersion. It isn't the whole error, since tunnelling, other paths, anharmonic motion and the other atoms' entropy are left out. None is given where a barrier is too low for the theory, or from a molecule that the method binds by under 3kT. They haven't been checked against measurements, and aren't rates of growth or etching.", "tables": [{"of": "From the gas over the saddle. It's for a free site and an ideal gas at 1 Torr, and holds while adsorbed molecules mostly desorb again. None is given where they would mostly fill the site. That saddle is only a later part's, and an earlier one may lie higher.", "rates": [{"celsius": 150, "log10_per_second": {"r²SCAN+rVV10": -8.1, "HSE06-D3(BJ)": -7.7, "rev-vdW-DF2": -7.1, "RPBE": -11.2, "ωB97M-V": -7.9}, "spread_in_decades": 1.0}, {"celsius": 250, "log10_per_second": {"r²SCAN+rVV10": -6.3, "HSE06-D3(BJ)": -6.0, "rev-vdW-DF2": -5.6, "RPBE": -8.8, "ωB97M-V": -6.2}, "spread_in_decades": 0.7}, {"celsius": 350, "log10_per_second": {"r²SCAN+rVV10": -5.1, "HSE06-D3(BJ)": -4.9, "rev-vdW-DF2": -4.5, "RPBE": -7.2, "ωB97M-V": -5.0}, "spread_in_decades": 0.6}]}, {"of": "From the adsorbed complex over the saddle. The molecule can desorb instead, so this doesn't rank gases by how readily they react. That saddle is only a later part's, and an earlier one may lie higher.", "rates": [{"celsius": 150, "log10_per_second": {"r²SCAN+rVV10": -3.5, "HSE06-D3(BJ)": -1.8, "rev-vdW-DF2": -0.3, "RPBE": null, "ωB97M-V": -3.0}, "spread_in_decades": 3.2}, {"celsius": 250, "log10_per_second": {"r²SCAN+rVV10": -0.3, "HSE06-D3(BJ)": 1.1, "rev-vdW-DF2": 2.3, "RPBE": null, "ωB97M-V": 0.1}, "spread_in_decades": 2.6}, {"celsius": 350, "log10_per_second": {"r²SCAN+rVV10": 1.9, "HSE06-D3(BJ)": 3.0, "rev-vdW-DF2": 4.0, "RPBE": null, "ωB97M-V": 2.2}, "spread_in_decades": 2.1}]}, {"of": "Backwards from the path's end over the saddle. The molecule can desorb instead, so this doesn't rank gases by how readily they react. That saddle is only a later part's, and an earlier one may lie higher.", "rates": [{"celsius": 150, "log10_per_second": {"r²SCAN+rVV10": 3.0, "HSE06-D3(BJ)": 3.1, "rev-vdW-DF2": 3.4, "RPBE": null, "ωB97M-V": 2.4}, "spread_in_decades": 1.0}, {"celsius": 250, "log10_per_second": {"r²SCAN+rVV10": 4.6, "HSE06-D3(BJ)": 4.7, "rev-vdW-DF2": 4.9, "RPBE": null, "ωB97M-V": 4.1}, "spread_in_decades": 0.8}, {"celsius": 350, "log10_per_second": {"r²SCAN+rVV10": 5.7, "HSE06-D3(BJ)": 5.8, "rev-vdW-DF2": 6.0, "RPBE": null, "ωB97M-V": 5.3}, "spread_in_decades": 0.7}]}]}, "states": {"about": "All of these are r²SCAN+rVV10's, unless a key names another method. An atom's number is its place in the cell, and a bonded neighbour is any atom within about 1.3 times the sum of the covalent radii, which at a saddle can be a mere contact. Energies count from the surface before the step, with any arriving gas far away. An imaginary wavenumber is from DFT's curvature along a direction that the optimiser's model gave, so its size is a lower limit. Stiff vibrations are the harmonic ones above 1300 cm⁻¹, of the atoms around the reacting bonds alone. A slab's gap and edges are those of the whole thin slab at its k-points, surface states and underside included, so they aren't the material's own. Where a molecule has no bound empty level, its LUMO is a state of its box. The dipole is the whole cell's, and is positive where its positive end is on top.", "in_order": [{"state": "the surface before the step", "is": "a minimum", "lengths_Å": {"F194–Al193": 1.84}, "bonded_neighbours_Å": {"Al193": "F195 1.63, F181 1.83, F196 1.84, F194 1.84, F183 1.85", "F194": "Al47 1.84, Al193 1.84"}, "bader_charges_e": {"Al193": 2.64, "F194": -0.89}, "gap_eV": {"r²SCAN+rVV10": 6.67, "HSE06-D3(BJ)": 8.11}, "band_edges_from_the_vacuum_eV": {"r²SCAN+rVV10": {"highest_filled": -9.94, "lowest_empty": -3.27}, "HSE06-D3(BJ)": {"highest_filled": -11.13, "lowest_empty": -3.02}}, "dipole_e_Å": 0.18}, {"state": "the arriving gas", "is": "a molecule of BC₃H₉", "lengths_Å": {"B197–C202": 1.57}, "bonded_neighbours_Å": {"B197": "C206 1.57, C198 1.57, C202 1.57", "C202": "H205 1.09, H203 1.09, H204 1.10, B197 1.57"}, "bader_charges_e": {"B197": 2.08, "C202": -0.67}, "homo_lumo_gap_eV": {"r²SCAN+rVV10": 6.66, "HSE06-D3(BJ)": 7.56}}, {"state": "the adsorbed complex", "is": "a minimum off the path, the lowest that was found with the gas whole, which may lie at another site", "energy_eV": -0.73, "lengths_Å": {"B197–C202": 1.6, "H204–Al42": 2.01, "C202–Al42": 2.58}, "bonded_neighbours_Å": {"Al42": "F167 1.76, F164 1.78, F166 1.78, F168 1.79, F165 1.80, H204 2.01", "B197": "C198 1.56, C206 1.57, C202 1.60", "C202": "H205 1.09, H203 1.09, H204 1.10, B197 1.60", "H204": "C202 1.10, Al42 2.01"}, "bader_charges_e": {"Al42": 2.65, "B197": 2.09, "C202": -0.64, "H204": -0.14, "sum over the atoms from the gas": 0.05}, "gap_eV": {"r²SCAN+rVV10": 5.13, "HSE06-D3(BJ)": 6.09}, "dipole_e_Å": 0.57, "other_bonds_since_the_reactants": "Al42–H204 formed"}, {"state": "the path's start", "is": "a minimum", "energy_eV": 0.55, "lengths_Å": {"C202–Al193": 2.11, "B197–F194": 1.63, "B197–C202": 1.73, "F194–Al193": 1.76}, "other_bonds_since_the_reactants": "Al47–F194 and F183–Al193 parted"}, {"state": "the saddle", "is": "a saddle", "energy_eV": 0.67, "lengths_Å": {"C202–Al193": 1.99, "B197–F194": 1.47, "B197–C202": 2.15, "F194–Al193": 1.9}, "angles_deg": {"B197–C202–Al193": 76, "F194–Al193–C202": 89, "C202–B197–F194": 95, "Al193–F194–B197": 98}, "imaginary_wavenumber_per_cm": 196, "bonded_neighbours_Å": {"Al193": "F195 1.65, F181 1.82, F196 1.85, F194 1.90, C202 1.99", "F194": "B197 1.47, Al193 1.90", "B197": "F194 1.47, C198 1.56, C206 1.57", "C202": "H204 1.09, H203 1.09, H205 1.10, Al193 1.99"}, "bader_charges_e": {"Al193": 2.59, "F194": -0.9, "B197": 2.11, "C202": -0.8}, "gap_eV": {"r²SCAN+rVV10": 5.28, "HSE06-D3(BJ)": 6.2}, "dipole_e_Å": 0.69, "other_bonds_since_the_reactants": "Al47–F194 and F183–Al193 parted"}, {"state": "the path's end", "is": "a minimum", "energy_eV": -0.04, "lengths_Å": {"C202–Al193": 1.92, "B197–F194": 1.35, "B197–C202": 4.48, "F194–Al193": 4.47}, "bonded_neighbours_Å": {"Al193": "F195 1.65, F196 1.78, F181 1.81, C202 1.92", "F194": "B197 1.35", "B197": "F194 1.35, C198 1.55, C206 1.58", "C202": "H205 1.09, H204 1.09, H203 1.09, Al193 1.92"}, "bader_charges_e": {"Al193": 2.54, "F194": -0.85, "B197": 2.23, "C202": -0.78}, "gap_eV": {"r²SCAN+rVV10": 5.47, "HSE06-D3(BJ)": 6.47}, "dipole_e_Å": 0.73, "other_bonds_since_the_reactants": "Al47–F194 and F183–Al193 parted"}, {"state": "the surface after the step", "is": "a minimum", "lengths_Å": {"C202–Al193": 1.91}, "stiff_vibrations_per_cm": [1446, 1449, 3028, 3101, 3106], "bonded_neighbours_Å": {"Al193": "F195 1.65, F196 1.78, F181 1.82, C202 1.91", "C202": "H204 1.09, H205 1.09, H203 1.09, Al193 1.91"}, "bader_charges_e": {"Al193": 2.54, "C202": -0.79}, "gap_eV": {"r²SCAN+rVV10": 5.28, "HSE06-D3(BJ)": 6.26}, "band_edges_from_the_vacuum_eV": {"r²SCAN+rVV10": {"highest_filled": -8.32, "lowest_empty": -3.04}, "HSE06-D3(BJ)": {"highest_filled": -9.04, "lowest_empty": -2.78}}, "dipole_e_Å": 0.42, "other_bonds_since_the_reactants": "F183–Al193 parted"}, {"state": "the leaving gas", "is": "a molecule of BC₂H₆F", "lengths_Å": {"B197–F194": 1.34}, "bonded_neighbours_Å": {"F194": "B197 1.34", "B197": "F194 1.34, C206 1.56, C198 1.56"}, "bader_charges_e": {"F194": -0.85, "B197": 2.21}, "homo_lumo_gap_eV": {"r²SCAN+rVV10": 6.98, "HSE06-D3(BJ)": 7.79}}]}, "structures": {"about": "Positions in Å of the reacting groups and the atoms that hold them, with the vacuum along +z. The minima and saddles are r²SCAN+rVV10's. The slab is periodic in its plane, so two bonded atoms may be printed a cell apart.", "the path's start": "F181 3.68 0.92 16.43; Al193 4.28 2.06 17.70; F194 3.67 0.91 18.89; F195 5.90 1.87 17.89; F196 4.42 3.32 16.38; B197 2.47 1.92 19.35; C198 2.55 1.94 20.93; H199 2.42 0.93 21.33; H200 3.50 2.32 21.31; H201 1.75 2.55 21.36; C202 2.98 3.42 18.66; H203 2.56 3.76 17.71; H204 2.37 3.94 19.39; H205 3.95 3.91 18.84; C206 1.15 1.39 18.63; H207 1.25 1.35 17.54; H208 0.89 0.40 18.98; H209 0.30 2.05 18.83", "the saddle": "F181 3.64 0.92 16.42; Al193 4.24 2.06 17.70; F194 3.67 0.68 18.87; F195 5.85 1.75 17.89; F196 4.45 3.32 16.37; B197 2.49 1.37 19.41; C198 2.55 1.43 20.98; H199 2.45 0.41 21.36; H200 3.50 1.82 21.35; H201 1.74 2.02 21.41; C202 3.01 3.31 18.65; H203 2.38 3.73 17.87; H204 2.40 3.33 19.55; H205 3.79 4.05 18.90; C206 1.18 1.07 18.59; H207 1.32 1.15 17.51; H208 0.85 0.05 18.81; H209 0.36 1.74 18.86", "the path's end": "F181 3.68 0.87 16.44; Al193 4.51 2.04 17.56; F194 2.34 -1.86 17.65; F195 6.05 1.44 17.52; F196 4.44 3.39 16.41; B197 1.16 -1.37 18.05; C198 0.50 -1.94 19.34; H199 0.60 -3.03 19.39; H200 1.03 -1.54 20.21; H201 -0.55 -1.68 19.44; C202 3.44 2.34 19.12; H203 2.48 2.79 18.86; H204 3.24 1.40 19.65; H205 3.93 3.01 19.83; C206 0.68 -0.04 17.34; H207 1.32 0.09 16.44; H208 -0.38 -0.05 17.13; H209 0.88 0.85 17.94"}, "notes_on_the_results": {"doubts": ["The path's start lies 1.28 eV above the adsorbed complex. No path up to it was converged, so a higher saddle may lie there.", "The bond B197–F194 is already made at the path's start, so the reagent is chemically bound there. No saddle was located for that bond's forming, and in like steps that saddle is often the higher one.", "This path leaves the surface 0.42 eV above its lowest form, so its reaction energy, and any rise to its products, overstate what the exchange has to cost."]}, "run_times": ["search for a molecule's low forms with the learned potential OrbMol-v2, 2 runs (10 to 13 atoms): 18 to 21 s each on 8 vCPUs (AMD EPYC).", "search for the step's paths with the learned potential PET-MAD and D3(BJ) (209 atoms): 11,512 s on 16 vCPUs (Intel Xeon).", "r²SCAN+rVV10 relaxation, with the learned potential PET-MAD choosing the steps, 12 runs (196 to 209 atoms): 112 to 653 s each on 16 vCPUs (AMD EPYC, Intel Xeon).", "r²SCAN+rVV10 single point, with a search for lower electronic states, 15 runs (196 to 209 atoms): 101 to 535 s each on 16 vCPUs (AMD EPYC, Intel Xeon).", "r²SCAN+rVV10 relaxation of a molecule in the DFT code, with the learned potential PET-MAD choosing the steps, 3 runs (10 to 13 atoms): 50 to 85 s each on 8 vCPUs (AMD EPYC, Intel Xeon).", "r²SCAN+rVV10 single point of a molecule in the DFT code, with a search for lower electronic states, 5 runs (10 to 13 atoms): 37 to 61 s each on 8 vCPUs (AMD EPYC, Intel Xeon).", "r²SCAN+rVV10 search for saddles and their ends in the DFT code, with the learned potential PET-MAD choosing the steps, 2 runs (209 atoms): 5,225 to 9,498 s each on 16 vCPUs (Intel Xeon).", "rev-vdW-DF2 single point of a molecule in the DFT code, with a search for lower electronic states, 4 runs (10 to 13 atoms): 15 to 44 s each on 8 vCPUs (AMD EPYC).", "RPBE single point of a molecule in the DFT code, with a search for lower electronic states, 4 runs (10 to 13 atoms): 9 to 26 s each on 8 vCPUs (AMD EPYC).", "HSE06-D3(BJ) single point of a molecule in the DFT code, with a search for lower electronic states, 4 runs (10 to 13 atoms): 22 to 54 s each on 8 vCPUs (AMD EPYC).", "ωB97M-V single point of a molecule in the DFT code, with a search for lower electronic states, 2 runs (10 to 13 atoms): 58 to 64 s each on 8 vCPUs (AMD EPYC).", "rev-vdW-DF2 single point, with a search for lower electronic states, 3 runs (196 to 199 atoms): 75 to 110 s each on 16 vCPUs (AMD EPYC).", "RPBE single point, with a search for lower electronic states, 3 runs (196 to 199 atoms): 74 to 93 s each on 16 vCPUs (AMD EPYC, Intel Xeon).", "HSE06-D3(BJ) single point, with a search for lower electronic states, 3 runs (196 to 199 atoms): 17 to 22 s each on one H200.", "ωB97M-V single point, with a search for lower electronic states (196 atoms): 44 s on one H100.", "rev-vdW-DF2 single points on 4 structures in the DFT code, with a search for lower electronic states (209 atoms): 1,054 s on 16 vCPUs (Intel Xeon).", "RPBE single points on 4 structures in the DFT code, with a search for lower electronic states (209 atoms): 374 s on 16 vCPUs (Intel Xeon).", "HSE06-D3(BJ) single points on 4 structures in the DFT code, with a search for lower electronic states (209 atoms): 87 s on one H100.", "ωB97M-V single points on 4 structures in the DFT code, with a search for lower electronic states (209 atoms): 208 s on one H100.", "r²SCAN+rVV10 force constants by finite differences in the DFT code, 5 runs (196 to 209 atoms): 1,449 to 6,322 s each on 16 vCPUs (Intel Xeon).", "r²SCAN+rVV10 force constants by finite differences in the DFT code, 2 runs (10 to 13 atoms): 206 to 238 s each on 8 vCPUs (AMD EPYC).", "search for bound states with the learned potential PET-MAD and D3(BJ) (209 atoms): 541 s on 16 vCPUs (Intel Xeon).", "ωB97M-V single point, with a search for lower electronic states, 2 runs (196 to 199 atoms): 52 to 60 s each on one H200.", "search for low forms with the learned potential PET-MAD and D3(BJ) (199 atoms): 2,636 s on 16 vCPUs (Intel Xeon).", "r²SCAN+rVV10 relaxation of a molecule in the DFT code, with the learned potential OrbMol-v2 choosing the steps, 2 runs (10 to 13 atoms): 19 to 30 s each on 16 vCPUs (AMD EPYC).", "a run of the DFT code that needed more memory, 2 runs (10 to 13 atoms): 47 to 98 s each on 8 vCPUs (AMD EPYC).", "ωB97M-V single point of a molecule in the DFT code, with a search for lower electronic states, 2 runs (10 to 13 atoms): 16 to 26 s each on one H200."]}